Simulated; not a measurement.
{"formula": "LaZrCu2", "space_group": "P4/mmm", "property": "magnetic ground state among collinear orders", "method": {"name": "r²SCAN", "program": "dft", "known_error": "On metals with no moment on V to Ni or in an f shell in our tests, it told rightly whether a magnet has a net moment or is an antiferromagnet in 4 of 7, gave moments to 7 of 18 that have no magnetic order, and made weak magnets' moments several times too large. Its competing phases and elements may have used any of our builds. Put on one zero, their energies agreed within 0.13 meV per atom in nine of ten, but about one magnetic run in fifty ended in another state."}, "notes": ["The moments are spins alone, and a site's is that within a sphere whose radius is about 0.4 of its atom's shortest bond.", "The polarisation is averaged over about 0.1 eV."], "caution": "Some of these results are doubtful; see the notes after them.", "values": {"magnetic_order": "ferromagnetic", "kind_of_order_is_decided_in_this_method": true, "net_moment_μB_per_formula_unit": 0.81, "magnetisation_T": 0.12, "site_moments_μB": {"La": 0.19, "Zr": 0.21, "Cu": 0.05}, "spin_polarisation_at_fermi_level_percent": 34, "list_of_orders": [{"order": "parallel spins", "energy_meV_per_magnetic_atom": 0}, {"order": "parallel spins on La with Zr opposed (0.1 μB on Zr)", "energy_meV_per_magnetic_atom": 4.6}, {"order": "spins opposed in half of the La–Zr pairs at 3.58 Å", "energy_meV_per_magnetic_atom": 4.7}, {"order": "no moments", "energy_meV_per_magnetic_atom": 13.1}]}, "structure": {"cell": {"a": 3.383, "c": 7.133}, "sites": [["La", "1a", 0, 0, 0], ["Zr", "1b", 0, 0, 0.5], ["Cu", "2h", 0.5, 0.5, 0.3066]], "relaxed_in": "r²SCAN", "starting_structure": "a calculated one from the Alexandria database"}, "ground_state": {"method": "r²SCAN", "program": "dft", "energy_above_hull_meV_per_atom": 73}, "notes_on_the_results": {"notes": ["By their coarse meshes of k-points, the list's energies can be several meV off.", "DFT often gives a metal weak moments that the real one lacks, so this one's may not be real.", "This is the lowest state found from ten collinear starts. The list's distances and energies, per La or Zr atom, are from rougher runs with fewer k-points, on the structure relaxed from parallel spins. With the full k-points, and relaxed only where that promised a gain, the best other state lies 4.3 meV per La or Zr atom higher."]}}